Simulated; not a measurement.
{"formula": "K3AsO3Se", "space_group": "P2_1/m", "property": "relaxed structure and formation energy", "method": {"name": "r²SCAN", "program": "dft", "known_error": "On oxides and halides in our tests, it missed measured formation enthalpies by 0.07 eV per atom and volumes by 1% on average. Its competing phases and elements may have used any of our builds. Put on one zero, their energies agreed within 0.13 meV per atom in nine of ten, but about one magnetic run in fifty ended in another state."}, "notes": ["A learned potential took the relaxation's first steps, and DFT finished it. No distortion of lower symmetry was looked for, except any that an order of spins or orbitals brings, so the crystal may be unstable against one.", "The hull is built from a list of measured and predicted phases of these elements, in the same method. Most of those were relaxed by a learned potential and then loosely by DFT, which in a few left the potential's cell as it was.", "A label such as K1 counts that element's sites, in the structure's order.", "Our list of phases has no other structure of this formula, so none was compared.", "The gap in r²SCAN is typically 20 to 30% too narrow, by our tests."], "structure": {"cell": {"a": 6.854, "b": 5.938, "c": 8.955, "beta": 104.73}, "sites": [["K", "2e", 0.1766, 0.25, 0.0317], ["K", "2e", 0.2778, 0.25, 0.4822], ["K", "2e", 0.7476, 0.25, 0.2399], ["As", "2e", 0.8057, 0.25, 0.7103], ["O", "2e", 0.6941, 0.25, 0.519], ["O", "4f", 0.052, 0.5168, 0.2381], ["Se", "2e", 0.5566, 0.25, 0.8479]], "relaxed_in": "r²SCAN", "before_relaxation": {"source": "a guess, made by putting other elements into another crystal's structure, and relaxing or resizing it with learned potentials", "space_group": "P2_1/m", "cell": {"a": 6.777, "b": 5.955, "c": 8.935, "beta": 103.86}, "sites": [["K", "2e", 0.1755, 0.25, 0.032], ["K", "2e", 0.2688, 0.25, 0.4854], ["K", "2e", 0.7421, 0.25, 0.2378], ["As", "2e", 0.8054, 0.25, 0.7094], ["O", "2e", 0.6958, 0.25, 0.5185], ["O", "4f", 0.0509, 0.5178, 0.2394], ["Se", "2e", 0.5527, 0.25, 0.8482]]}}, "values": {"formation_energy_eV_per_atom": -1.668, "energy_above_hull_meV_per_atom": 0, "cohesive_energy_eV_per_atom": 3.73, "band_gap_eV": 3.35, "gap_is_direct": false, "least_direct_gap_eV": 3.39, "density_g_per_cm3": 3.01, "volume_Å3_per_atom": 22.03, "magnetic_order": "none", "dimensions_of_bonding": 3, "is_polar": false, "nearest_neighbours_Å": {"As–O": 1.69, "As–Se": 2.35, "K–O": 2.62}, "neighbours": {"K1": "4 O (2 at 2.73 and 2 at 2.88 Å) and 3 Se (1 at 3.42 and 2 at 3.51 Å) [1 more Se at 4.15 Å]", "K2": "5 O (1 at 2.79, 2 at 2.82 and 2 at 2.98 Å) and 1 Se at 3.35 Å", "K3": "3 O at 2.62 Å and 3 Se (1 at 3.42 and 2 at 3.60 Å)", "As": "3 O at 1.69 Å and 1 Se at 2.35 Å [AsO₃Se tetrahedron]", "O1 and O2": "1 As at 1.69 Å and 4 K at 2.62 to 2.98 Å", "Se": "1 As at 2.35 Å and 7 K at 3.35 to 3.60 Å"}, "shortest_distances_of_other_pairs_Å": {"K–As": 3.32, "K–K": 3.73}, "lowest_mixture_of_other_formulas": [{"formula": "K3AsO4", "space_group": "Pnma", "share_of_atoms": 0.75, "formation_energy_eV_per_atom": -1.88, "structure_is_by_analogy": true}, {"formula": "K3AsSe4", "space_group": "Pnma", "share_of_atoms": 0.25, "formation_energy_eV_per_atom": -0.978, "structure_is_from": "the Materials Project"}], "energy_above_that_mixture_meV_per_atom": -14}, "notes_on_the_results": {"notes": ["The formation energy is relative to bcc K, black As (not its usual form), O₂ molecules and trigonal Se.", "The relaxed crystal is itself among the listed phases, one built by analogy with a form of K₃AsO₃S.", "No moments survive from a start with parallel spins.", "The band gap is indirect, from the zone-boundary point k = (0, 0, 0.5) to Γ. The least direct gap lies at Γ. Here k is in the reciprocal axes of the conventional cell."]}, "run_times": {"relaxation_and_ground_state": ["The learned potential PET-MAD, first guess at the structure, which DFT may not use (16 atoms): 15 s on 4 vCPUs (Intel Xeon).", "r²SCAN single point (16 atoms, 36 k-points, spin-polarised): 27 s on 4 vCPUs (Intel Xeon).", "r²SCAN single point (16 atoms, 120 k-points): 13 s on 16 vCPUs (Intel Xeon).", "r²SCAN relaxation (16 atoms, 36 k-points, 6 steps): 9 s on 16 vCPUs (Intel Xeon).", "r²SCAN single point with band energies (16 atoms, 36 k-points, bands at 75 k-points): 14 s on 16 vCPUs (Intel Xeon).", "r²SCAN single point with band energies (16 atoms, 36 k-points, bands at 10 k-points): 19 s on 4 vCPUs (Intel Xeon).", "Together these used 14 vCPU-minutes."]}}